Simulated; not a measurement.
{"formula": "Tl2Hg2UI6", "space_group": "C2/m", "property": "magnetic ordering temperature, exchange couplings and magnons", "method": {"name": "r²SCAN+rVV10 fit to collinear orders' energies, with a classical Monte Carlo", "program": "The DFT code and UppASD 6.0.2", "known_error": "Our tests had too few crystals with such spins to give its error."}, "notes": ["The couplings are from the energies of collinear orders, with the relaxed crystal held. 10 runs were made, in cells of up to 22 atoms. The k-meshes have 20 to 24 points.", "The Curie–Weiss temperature is much rougher than an ordering temperature, and can have the wrong sign where couplings compete.", "With the same couplings, quantum spins S would have mean-field and Curie–Weiss temperatures (S + 1)/S times as large as these classical ones.", "The remaining notes are on the crystal's structure and ground state.", "A partly filled 5f shell has several states in r²SCAN, and a calculation can end in one that is up to 0.1 eV per atom above the lowest, with another gap and another ranking of the magnetic orders.", "The ground state's moments on uranium are the spins alone, without the orbital moments that spin–orbit coupling brings. The real moments on uranium, and their order, may be quite different, or they may vanish.", "r²SCAN puts the filled 5f levels of uranium too high and the empty ones too low, so the real gap may be much wider than r²SCAN's, as it was by 1.5 to 2 eV in our tests of three dioxides.", "r²SCAN+rVV10 can choose the wrong magnetic order, or give one to a crystal that really has none."], "caution": "Some of these results are doubtful; see the notes after them.", "values": {"neel_temperature_K": null}, "structure": {"cell": {"a": 7.689, "b": 15.975, "c": 8.709, "beta": 119.07}, "sites": [["Tl", "4g", 0, 0.3218, 0], ["Hg", "4h", 0, 0.1792, 0.5], ["U", "2a", 0, 0, 0], ["I", "4i", 0.2204, 0, 0.7915], ["I", "8j", 0.2694, 0.1339, 0.241]], "relaxed_in": "r²SCAN+rVV10", "starting_structure": "a calculated one from the Alexandria database"}, "ground_state": {"method": "r²SCAN+rVV10", "program": "dft", "energy_above_hull_meV_per_atom": 108, "magnetic_order": "antiferromagnetic"}, "notes_on_the_results": {"notes": ["The fit is too poor for any of the figures below to be given as a value. Such a misfit comes from couplings of more than two spins, from orbitals that are filled differently in different orders, or from longer couplings than could be fitted.", "They are fitted to E = −Σ J e·e over pairs of unit vectors, so a positive J favours parallel spins. There are 4 couplings, out to 8.9 Å, which take in those of longer bonds. Of the couplings, 3 are too small to tell from none, and taken as none. The fit misses the energies by 0.43 meV per spin, where those energies span 2.1 meV per spin. The spins are U 2.0 μB, by the orders' net moments. Spin–orbit coupling is left out, and the functional describes the f moments of U badly, so what follows may be far from the truth.", "The chief couplings in meV, each with the first atom's number of such neighbours and how their spins lie: U–U −0.35 (4 at 8.86 Å, opposed).", "All of one atom's couplings add up to: U +1.42 meV. In such a sum each counts as positive where it favours this order. In the model, parallel spins lie 1.4 meV per spin above this order, with the structure held.", "In the model this order is stable against every small turn, so no spiral, canting or other order lies lower.", "In a classical Monte Carlo (UppASD) it orders at 2.3 K, against 5.5 K in mean field. In one direction its order has next to no stiffness, since its layers or chains are hardly coupled or since couplings cancel, and a lone layer or chain of such spins never quite orders. So the Monte Carlo's figure is only an estimate: the temperature at which the order spreads across the finite sample that was simulated, or across one of its layers. Whether and where the real crystal orders would depend on its anisotropy and on quantum fluctuations, which are left out. The Curie–Weiss temperature is −5.5 K for these classical spins.", "Magnons, by UppASD's linear spin-wave theory without anisotropy: their band is 1.4 meV wide, and long waves travel at 1.7 km/s in the fastest direction. The long waves' speed in the slowest direction couldn't be settled. But the long waves depend too much on distant couplings for that to be given as a value.", "The remaining notes are on the crystal's structure and ground state.", "The crystal's relaxation moved far from the starting structure.", "The crystal's strongest bonds, judged by their lengths, formed layers before its relaxation, and now form a three-dimensional network.", "The spins lie 7.7 Å or more apart and hardly couple, so they would be paramagnetic at all but the lowest temperatures.", "The ground state's band edges weren't searched for again with spin–orbit coupling, so its gap with that may be too wide."]}, "run_times": {"this_property": ["r²SCAN+rVV10 single point, 10 runs (22 atoms, spin-polarised): from 30 s to 74 s (both of those: 24 k-points) on 16 vCPUs, summing to 7.6 min.", "UppASD, classical Heisenberg Monte Carlo temperature scan with the model's ground state and spin waves (2 spins and 4 couplings per cell, supercells of some thousands of spins): 28 s on 16 vCPUs (Intel Xeon).", "Together these used 2.2 vCPU-hours."]}}